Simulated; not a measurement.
{"formula": "Ti3Ir2Ga3", "space_group": "P-62m", "property": "Mössbauer parameters", "of": {"nucleus": "193Ir"}, "method": {"name": "r²SCAN", "program": "dft", "known_error": "These runs use's own PAW data, which differ from the ground state's."}, "notes": ["Spin–orbit coupling is left out, which can move the gradients at and beside Ir. In our tests it moved some heavy elements' by next to nothing, and Bi's in Bi₂Se₃ by over half."], "values": {"sites": {"Ir": {"isomer_shift_mm_per_s": 1.76, "quadrupole_splitting_mm_per_s": 1.52, "Vzz_1e21_V_per_m2": 9.87, "asymmetry": 0, "Vzz_axis": "along c"}}}, "structure": {"cell": {"a": 7.004, "c": 2.962}, "sites": [["Ti", "3f", 0.4026, 0, 0], ["Ir", "2d", "1/3", "2/3", 0.5], ["Ga", "3g", 0.7669, 0, 0.5]], "relaxed_in": "r²SCAN", "starting_structure": "a calculated one, made by putting other elements into a structure from the Materials Project or the Crystallography Open Database and relaxing it with the learned potential PET-OMat"}, "ground_state": {"method": "r²SCAN", "program": "dft", "energy_above_hull_meV_per_atom": 61, "magnetic_order": "none"}, "notes_on_the_results": {"notes": ["The parameters are for atoms at rest. Velocities are for the γ ray of 73 keV. The splitting has the sign of eQVzz, for the ground level's tabulated quadrupole moment Q of +751 mb (Stone, IAEA, INDC(NDS)-0833, 2021).", "By Löwdin's projections in the DFT code, Ir's d orbitals hold 7.97 electrons, and dxy + dx²−y² − (dxz + dyz)/2 − dz² is +0.12, with z along the axis of Vzz. These counts move charge from anions to cations, so they compare only between sites with like neighbours, and to about 0.03 electron. A positive imbalance makes Vzz more positive, but uneven p orbitals, which aren't counted, often outweigh it.", "The isomer shift is against Ir metal, from the density at the nucleus by a straight line that is fitted to the measured shifts of 7 sites. So few sites make the known error itself unsure, and five of them are complex ions, which we calculated in salts of our own choice."]}, "run_times": {"this_property": ["r²SCAN single point with electric field gradients (8 atoms, 4,032 k-points): 78 s on 4 vCPUs (Intel Xeon).", "r²SCAN single point with electric field gradients on a coarser k-mesh as a check (8 atoms, 1,701 k-points): 43 s on 4 vCPUs (Intel Xeon).", "r²SCAN single point (8 atoms, 833 k-points): 24 s on 4 vCPUs (AMD EPYC).", "Together these used 9.7 vCPU-minutes."]}}